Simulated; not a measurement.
{"formula": "MgMnTi2O6", "space_group": "R3", "property": "spontaneous polarisation and its reversal", "method": {"name": "r²SCAN+U (U = 1.7 eV on Mn and 1.4 eV on Ti), by the Berry phase along a path from a relaxed non-polar structure, at 0 K", "program": "The DFT code, with our own scripts for that structure, the path, the branch and the barrier", "known_error": "The error of these figures isn't known, since our tests against measurement counted no such run."}, "notes": ["Of six far references that were found, DFT was given only the two that a learned potential, PET-OMat, chose after relaxing each itself. No value here is the potential's.", "References were sought only in the cell of the crystal's magnetic order. An antipolar order that needs a larger cell wasn't tried, and could lie far lower, even below the crystal.", "The search can miss a real ferroelectric, as in our tests it did NaNO₂, which reverses by turning its groups.", "The remaining notes are on the crystal's structure and ground state.", "In our tests on oxides of divalent Mn or Ni, the gap in r²SCAN with a U was mostly too narrow, by up to 1.8 eV.", "r²SCAN+U can choose the wrong magnetic order, or give one to a crystal that really has none."], "caution": "Some of these results are doubtful; see the notes after them.", "structure": {"cell": {"a": 5.108, "c": 14.042}, "sites": [["Mg", "3a", 0, 0, 0], ["Mn", "3a", 0, 0, 0.2847], ["Ti", "3a", 0, 0, 0.4978], ["Ti", "3a", 0, 0, 0.7901], ["O", "9b", 0.0157, 0.6499, 0.067], ["O", "9b", 0.0511, 0.3511, 0.5579]], "relaxed_in": "r²SCAN+U (U = 1.7 eV on Mn and 1.4 eV on Ti)", "starting_structure": "a calculated one from the Materials Project"}, "values": {"spontaneous_polarisation_μC_per_cm2": null, "switching_barrier_upper_bound_meV_per_atom": null, "polar_well_depth_upper_bound_meV_per_atom": null, "ideal_switching_field_upper_bound_MV_per_cm": null}, "ground_state": {"method": "r²SCAN+U", "program": "dft", "energy_above_hull_meV_per_atom": 3, "magnetic_order": "antiferromagnetic"}, "notes_on_the_results": {"notes": ["This run failed a check, so its figures are only in these notes, as calculated, and aren't given as values. The route that was found is so long and so high that it says little of the crystal's own polarisation.", "The polarisation came out as 4.3 μC/cm², along −c. The polarisation is the change from the reference, a non-polar structure halfway to the reversed crystal, on the one branch that the Berry phase follows over 11 points of a path from there to the crystal, which are interpolated and not relaxed. It is the charge that this route carries, and one that moves other atoms, or turns whole molecules, can give another size or the opposite sign.", "Relaxed with its symmetry held, the reference has space group C2/m, and came out 476 meV per atom above the crystal.", "With its own axes and origin, it has a = 8.119 Å, b = 5.872 Å, c = 5.279 Å and beta = 120.51°, with Mg at 2a (0, 0, 0), Mn at 2c (0, 0, 0.5), Ti at 2b (0, 0.5, 0), Ti at 2d (0, 0.5, 0.5), O at 4i (0.2765, 0, 0.0628) and O at 8j (0.0746, 0.2675, 0.3087).", "From the reference to the crystal, the crystal's sites move along the polarisation by Mg −0.29, Mn +0.39, Ti1 −0.26, Ti2 +0.31, O1 +0.03 and O2 −0.03 Å, measured from the mean of the O atoms. The largest shift in any direction is 1.53 Å, of Mn.", "Barrier to reversal: at most 517 meV per atom, at 59% of the way from the crystal to the reference. The points between the two are interpolated and not relaxed, so the hump may be far smaller or absent on a better path, and another route could be easier. Without the hump, the barrier would be the reference's own height.", "No switching field is given, since the polarisation, as interpolated over 8 even steps, grows only slowly along part of the path, or falls there.", "The path has a gap at every point that was calculated, and the reference's is 0.72 eV.", "Another reference, in space group C2/m, lies 476 meV per atom above the crystal, so the polar well is at most that deep. Its unrelaxed path's barrier is 526 meV per atom. It gives the same polarisation.", "The search found only far references, which take a large shear, or a shift of over 1.2 Å for some atom or 0.56 Å as a root mean square. A real crystal may well not switch by so long a route.", "A path with a barrier of over 300 meV per atom doesn't show that a field could reverse the crystal."]}, "run_times": {"this_property": ["The learned potential PET-OMat, screening of polarisation-switching paths (20 atoms, 6 paths): 36 s on 4 vCPUs (AMD EPYC).", "r²SCAN+U relaxation, 6 runs (20 atoms, spin-polarised): from 25 s (90 k-points, 3 steps) to 48 s (168 k-points, 2 steps) on 16 vCPUs (Intel Xeon), summing to 3.6 min.", "r²SCAN+U single point with band energies, 6 runs (20 atoms, 168 k-points, spin-polarised): from 12 s (bands at 29 k-points) to 63 s (bands at 325 k-points) on 16 vCPUs, summing to 3.4 min.", "r²SCAN+U single point with Berry-phase polarisation, 21 runs (20 atoms, 120 k-points, spin-polarised): 21 to 60 s each on 16 vCPUs (Intel Xeon), summing to 11 min.", "Together these used 4.8 vCPU-hours."]}}